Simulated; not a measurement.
{"material": "amorphous Si₆₉Zr₂₄B₇ oxynitride with 30% N", "nominal_atomic_percent": {"B": 2.58, "N": 18.92, "O": 44.16, "Si": 25.47, "Zr": 8.86}, "how_its_cells_were_made": "The learned potential PET-MAD-S 1.6 cooled 6 melts of about 100 atoms (starting temperature 4100 to 4400 K) at 110 to 120 K/ps, with its pressure corrected to DFT's, to 45% of their starting temperature, and then to 300 K in a few ps. VASP, in r²SCAN+rVV10 without spin, then relaxed each glass's atoms and volume at 0 K. Springs kept the hot anions from pairing. So fast a quench leaves more disorder than a real glass has, and the composition may really crystallise or unmix.", "caution": "Some of these results are doubtful; see the notes after them.", "cell": "Number 4 of 6. One cell's values scatter about the glass's.", "atoms_in_the_cell": {"B": 3, "N": 19, "O": 44, "Si": 25, "Zr": 9}, "structure": {"method": "A learned potential's quench, last relaxed in r²SCAN+rVV10 by our DFT code.", "cubic_cell_side_angstrom": 11.108, "positions_angstrom": {"B": [[7.02, 8.56, 4.19], [5.47, 4.59, 7.78], [10.69, 8.75, 9.8]], "N": [[7.5, 9.26, 3.21], [8.66, 2.47, 4.7], [6.38, 7.77, 5.06], [6.19, 3.24, 4.07], [5.57, 0.03, 8.12], [2.65, 4.14, 5.99], [6.27, 5.31, 8.83], [9.68, 11.06, 2.76], [5.51, 7.86, 1.33], [4.61, 3.5, 8.04], [1.4, 7.42, 2.0], [7.53, 3.74, 10.84], [2.18, 8.81, 4.56], [0.25, 2.01, 1.84], [0.74, 10.1, 1.95], [7.9, 10.09, 0.79], [7.03, 0.96, 2.61], [1.97, 5.97, 4.35], [8.24, 3.13, 2.05]], "O": [[4.76, 10.48, 5.58], [3.75, 4.6, 10.45], [8.96, 5.05, 8.98], [7.52, 2.97, 8.16], [2.8, 5.84, 8.35], [0.53, 8.83, 10.76], [3.71, 1.55, 6.45], [3.72, 7.4, 6.51], [10.95, 7.88, 8.78], [9.69, 8.32, 1.95], [10.96, 5.72, 7.38], [3.29, 0.7, 9.62], [5.45, 1.48, 10.35], [5.88, 4.96, 6.49], [8.26, 5.93, 1.37], [3.0, 8.96, 0.54], [3.5, 5.93, 1.48], [0.8, 3.56, 4.08], [0.06, 1.29, 5.6], [10.26, 0.35, 0.05], [9.51, 9.44, 9.76], [3.9, 7.53, 3.39], [0.36, 0.94, 8.31], [6.2, 7.77, 7.96], [2.22, 2.81, 8.3], [8.05, 0.69, 9.92], [5.21, 3.03, 1.52], [8.65, 4.78, 6.47], [10.11, 4.19, 0.49], [3.49, 3.76, 3.42], [10.62, 9.04, 4.35], [10.63, 3.28, 7.97], [9.0, 7.52, 6.9], [5.54, 5.43, 2.82], [6.43, 1.39, 6.25], [0.51, 10.12, 6.58], [4.48, 7.21, 10.02], [1.35, 4.5, 1.31], [0.56, 7.68, 6.3], [5.09, 9.84, 10.46], [0.87, 2.79, 10.36], [9.22, 0.23, 7.15], [7.21, 7.45, 10.38], [1.91, 6.45, 10.69]], "Si": [[5.06, 3.84, 2.95], [0.67, 2.45, 8.78], [2.24, 4.28, 4.33], [4.52, 8.57, 0.17], [8.55, 4.38, 0.97], [3.21, 5.99, 9.86], [4.72, 6.67, 2.22], [10.49, 7.31, 7.38], [1.91, 6.0, 1.15], [5.03, 0.58, 6.6], [0.75, 9.06, 5.39], [10.43, 9.46, 2.8], [4.79, 0.09, 9.61], [8.92, 10.64, 10.71], [7.57, 4.23, 9.29], [0.33, 3.32, 0.77], [10.82, 0.4, 6.89], [1.42, 8.86, 1.0], [7.55, 2.4, 3.38], [6.12, 6.95, 9.36], [3.31, 3.02, 7.02], [10.9, 0.43, 1.53], [7.97, 10.7, 2.39], [2.19, 7.42, 3.55], [9.78, 4.62, 7.65]], "Zr": [[3.83, 2.73, 9.88], [7.56, 0.89, 8.02], [2.17, 6.15, 6.49], [7.18, 3.29, 5.84], [7.79, 7.89, 1.22], [6.82, 2.03, 0.76], [7.17, 6.7, 6.63], [10.56, 2.16, 3.94], [4.3, 8.62, 5.19]]}}, "density": {"method": "The volume that VASP's r²SCAN+rVV10 gave after the learned potential's quench.", "known_error": "It was 4% from the measured density (root mean square) in 45 oxide glasses and dense films.", "g_per_cm3": 3.06}, "thermal_conductivity": {"method": "Calculated by the harmonic theory of Allen and Feldman, in r²SCAN+rVV10 without spin, by our plane-wave PAW DFT code. That relaxed the cell's atoms again at its volume, to 0.003 eV/Å, and found its force constants by perturbation theory, at 500 eV and Γ. They were interpolated to 4×4×4 wavevectors, with the long-ranged forces of the Born charges. A mode's diffusivity sums its couplings to the others by the heat flux, and we gave that sum's delta function a Gaussian's standard deviation of 1.5 meV, which is four spacings of the lower half of the modes. The modes have Bose–Einstein statistics, and the structure is frozen at every temperature. Anharmonicity, the long free paths of sound waves, any electrons' heat and a film's interfaces are left out.", "known_error": "It usually reads low, and it failed its check on films. For about 55 bulk oxide glasses at room temperature, it gave a median 0.8 of the measured value, and 0.65 to 1.1 for eight in ten. About a quarter of those were measured as diffusivities, which we multiplied by our own heat capacities. For 19 oxide and nitride films the median was 0.8 too, but that range was 0.5 to 1.6, and it predicted the changes between one laboratory's films no better than assuming none. In–Zn and In–Ga–Zn oxides read 0.45 to 0.75, and no oxide of Hf or Zr could be checked. Other temperatures are nearly unchecked, and the cold values can be much lower still, as Si₃N₄'s was at 100 K.", "at_300_k_w_per_m_k": 0.763, "along_x_y_and_z_at_300_k_w_per_m_k": [0.746, 0.815, 0.728], "by_temperature_w_per_m_k": {"100 K": 0.368, "150 K": 0.517, "200 K": 0.625, "250 K": 0.703, "300 K": 0.763, "400 K": 0.845, "500 K": 0.895, "600 K": 0.928}}, "dielectric_response": {"method": "Perturbation theory in r²SCAN+rVV10 by our DFT code, on a shifted 2×2×2 mesh, with the ions' part from the harmonic modes at Γ. One soft mode can dominate that part in a cell.", "known_error": "These weren't themselves checked against measurements. In 356 oxide cells both constants were a median 2% above those of a method in VASP, whose static constant erred by about 25% against measured oxides. That one was 1.6 to 1.8 times too high for five of nine films with much La or Zr, and only 0.4 to 0.6 of the four highest measured constants, those of Nb₂O₅, SrTa₂O₆, LaLuO₃ and a bismuth borate.", "electronic_dielectric_constant": 3.19, "static_dielectric_constant": 8.16, "mean_born_charges_e": {"B": 2.14, "N": -2.32, "O": -1.99, "Si": 3.38, "Zr": 4.5}}, "notes_on_the_results": {"caution": ["In this cell, as last relaxed in r²SCAN+rVV10 by our DFT code, boron has only two neighbours within 2 Å at 1 of 3 sites. The learned potential's fast quench often leaves such atoms, which a real glass needn't have. In r²SCAN+rVV10, cells with them typically have a harmonic mode at 1,800 to 2,100 cm⁻¹, which cells without them lack."]}, "run_times": ["r²SCAN+rVV10 relaxation, perturbation theory with a field and Allen–Feldman sums in our DFT code (100 atoms): 421 s on 16 vCPUs (AMD EPYC)."]}